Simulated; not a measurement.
{"material": "amorphous SiO₂/largely crystalline HfO₂ with an oxide layer of 75% Li and 25% Al", "family": "dipole layers between amorphous silica and largely crystalline hafnia", "design": {"dopant": "Al", "codopant": "Li", "share": 75}, "added_cations_1e14_per_cm2": {"Al": 1.81, "Li": 5.44}, "method": "Learned potentials made this structure. NEP89 quenched the two films, and PET-MAD relaxed them, and then, with every mass set to 25 u, melted the middle of the stack at 5000 K, held it at 3200 K for 4.5 ps, cooled it to 1400 K in 9 ps and then to 100 K, and relaxed it. r²SCAN at 500 eV (PAW, Γ point, dipole correction) then relaxed it for up to 12 steps, towards 0.12 eV/Å. Atoms tagged 0 stayed where the potentials put them, and those tagged 2 moved as one body. The undoped stacks' and crystalline oxides' values were calculated beforehand in the DFT code, with the same PAW files. A threshold shift is the vacuum step of a blank, which is the same stack with a layer of HfO₂, less this stack's.", "check_against_measurements": "This method missed its check: for six elements, differences between mean shifts were 0.32 V off, where 0.25 was allowed and predicting no change gives 0.44. That supports a large change's direction, and not its size. The other quantities are unchecked. Measured with Al alone, in other stacks: +40 mV for each 10¹⁴/cm² (Suarez-Segovia et al., IEEE Electron Device Letters), and +0.12 V for 0.56 nm of its oxide (Zheng et al., IEEE Transactions on Electron Devices, 2022). No measured shift was compared for Li.", "limits": "There is no silicon channel, gate metal or fixed charge, and the layer was put at the interface by hand. The potentials have no explicit long-range electrostatics. PET-MAD's energies favour large dipoles more than r²SCAN's do, so it probably exaggerates differences between layers. The slab's free faces can set its gap. The melt's height is fixed by an assumed volume for each oxide, which the added thickness mostly repeats.", "note": "This is one small glass. Its step scatters from glass to glass by 0.6 to 1.2 V, depending on the layer, so only the mean of many is a prediction. A state's shares are as the DFT code divides it among the atoms, and another division would give other shares.", "zero_of_the_shifts": "The blank only adds HfO₂ to HfO₂, which should shift nothing, yet its vacuum step lies 0.26 ± 0.05 V from that of the stack with no layer, for an unknown cause. So the zero of these shifts is unsure by about that much, and those from the blank were mostly more negative than the measured ones.", "threshold_shift_of_all_cells_V": {"mean": -0.633, "standard_error": 0.081, "cells": 126, "mean_from_the_stack_with_no_layer": -0.372}, "r2SCAN": {"vacuum_step_hafnia_less_silica_eV": -1.892, "slab_gap_eV": 3.951, "highest_filled_state_shares": {"O": 0.94, "Si": 0.02, "Hf": 0.01, "Li": 0.02, "Al": 0.0}, "lowest_empty_state_shares": {"O": 0.39, "Si": 0.0, "Hf": 0.6, "Li": 0.0, "Al": 0.0}, "threshold_shift_V": 0.102, "largest_force_left_eV_per_angstrom": 0.106, "dopants": {"Al": {"effective_coordination_number": 3.96, "oxygen_bond_angstrom": 1.771, "share_of_its_oxygens_on_Si": 0.62, "share_of_its_oxygens_on_Hf": 0.38}, "Li": {"effective_coordination_number": 2.78, "oxygen_bond_angstrom": 1.967, "share_of_its_oxygens_on_Si": 0.85, "share_of_its_oxygens_on_Hf": 0.38}}, "Si_O_Si_bridges": 41, "oxygens_on_one_Si": 14, "O_O_bonds": 0}, "structure_from_the_learned_potentials": {"cell_angstrom": [10.5, 10.5, 28.0], "elements": "O O Si O Si O Si O O O O Si O Si O O Si O O O O O O Si O O O O Si O O O Si Si Si O O Si O O Si O Si O O Si Si O O Si O Si Si O Si Si O O O O O O O O O O O Si O O Si Si Hf O O Hf O Hf Hf O O O O O O Hf O Hf O O O O O Hf Hf O Hf Hf O O Hf Hf O O Hf Hf Hf O O Hf O Hf O O O O O O Hf Hf O O O Hf O Hf O O O O O O O O O O O O Hf O O O Hf Hf O Li O Li O O O Li Li Li O Al Li Al", "tags": "11100011000100101010111111001111011110100100110001010000101110011011010122222211221222221121222212211121121121211122221212121121112111112112112111111111111111", "positions_angstrom": [[7.658, 2.732, 10.587], [3.257, 5.646, 10.094], [0.776, 7.724, 12.766], [10.055, 2.446, 9.171], [4.059, 4.326, 6.221], [10.076, 6.903, 8.013], [2.564, 6.959, 10.708], [1.176, 2.665, 13.808], [9.13, 8.247, 6.134], [6.52, 6.773, 7.976], [8.006, 0.011, 6.066], [4.555, 9.29, 10.783], [5.602, 4.932, 6.155], [1.937, 6.441, 5.913], [1.171, 7.286, 9.938], [5.473, 0.71, 6.804], [6.247, 5.216, 12.056], [7.048, 4.171, 8.208], [7.633, 6.053, 11.921], [9.766, 10.467, 7.919], [0.429, 3.416, 11.452], [5.744, 8.396, 10.173], [4.247, 0.308, 10.259], [3.999, 1.705, 9.44], [5.437, 2.359, 9.16], [9.934, 7.163, 11.977], [3.003, 5.303, 5.375], [2.064, 6.485, 7.538], [10.338, 2.894, 12.87], [0.848, 7.286, 14.352], [1.192, 4.393, 9.09], [5.023, 6.046, 12.596], [3.913, 1.186, 6.648], [8.845, 6.475, 10.94], [6.58, 3.432, 9.616], [6.668, 0.733, 12.568], [1.026, 9.286, 12.553], [9.46, 9.825, 6.429], [5.9, 4.542, 10.609], [7.665, 1.368, 8.261], [1.809, 9.397, 6.171], [8.156, 7.524, 9.867], [6.841, 5.403, 7.153], [6.835, 9.361, 8.18], [8.896, 0.374, 10.391], [10.438, 3.84, 9.963], [6.793, 7.977, 9.035], [0.389, 10.054, 5.645], [3.007, 0.001, 5.938], [5.245, 0.278, 13.206], [3.948, 2.685, 5.929], [2.81, 4.37, 9.171], [1.074, 7.456, 8.374], [0.328, 6.162, 5.608], [9.141, 1.09, 8.935], [9.542, 6.713, 6.486], [1.721, 2.248, 16.352], [3.537, 4.511, 7.702], [4.774, 9.382, 12.39], [4.064, 1.354, 13.153], [9.424, 5.121, 10.184], [3.166, 1.264, 8.093], [1.465, 8.93, 7.734], [2.092, 6.779, 12.248], [3.296, 8.36, 10.485], [2.218, 7.992, 5.409], [9.463, 1.557, 12.652], [7.96, 4.316, 14.266], [8.254, 5.712, 6.373], [3.151, 2.982, 10.0], [6.946, 0.243, 7.31], [1.848, 3.344, 15.156], [9.746, 8.887, 22.187], [2.742, 2.39, 20.619], [7.991, 4.794, 22.614], [7.995, 0.979, 21.099], [9.74, 2.392, 20.616], [4.493, 0.979, 21.102], [4.266, 5.4, 16.518], [7.993, 1.173, 18.98], [2.743, 7.637, 20.602], [0.994, 10.031, 22.619], [8.052, 8.949, 18.859], [7.997, 10.036, 22.62], [9.744, 5.11, 20.8], [6.245, 8.888, 22.191], [6.243, 10.364, 20.81], [0.996, 6.225, 21.082], [2.238, 9.276, 15.851], [6.662, 4.085, 13.254], [4.491, 10.035, 22.625], [3.074, 0.583, 17.396], [9.749, 7.638, 20.6], [2.745, 3.643, 22.2], [6.244, 3.646, 22.195], [7.992, 2.35, 22.571], [2.649, 2.363, 18.36], [9.742, 3.644, 22.198], [9.746, 10.364, 20.804], [6.061, 6.464, 16.795], [4.832, 10.295, 16.64], [7.693, 5.178, 16.9], [4.495, 2.348, 22.576], [3.382, 3.992, 14.951], [6.23, 7.729, 18.406], [0.994, 0.978, 21.098], [9.703, 2.384, 18.515], [0.988, 6.54, 19.027], [0.994, 7.589, 22.558], [9.714, 7.736, 18.428], [0.994, 4.788, 22.616], [1.061, 5.193, 17.487], [0.734, 3.655, 18.635], [4.526, 1.852, 18.986], [6.244, 5.111, 20.794], [7.997, 7.595, 22.553], [6.239, 2.39, 20.615], [2.746, 5.108, 20.802], [2.813, 7.886, 18.593], [7.995, 6.228, 21.08], [4.451, 8.968, 18.215], [4.496, 4.792, 22.616], [7.879, 6.441, 18.816], [2.744, 8.886, 22.19], [0.995, 1.148, 18.912], [8.086, 10.278, 17.388], [0.99, 2.345, 22.572], [4.45, 6.508, 18.903], [1.126, 9.002, 18.494], [7.822, 3.498, 15.649], [6.246, 7.641, 20.601], [5.243, 10.169, 14.729], [3.007, 4.289, 17.675], [0.911, 4.627, 15.558], [9.716, 1.095, 16.97], [8.177, 3.682, 18.301], [4.498, 7.594, 22.553], [6.538, 9.076, 16.846], [6.332, 2.559, 18.424], [2.744, 10.362, 20.806], [9.712, 9.093, 16.88], [5.721, 4.069, 17.263], [4.494, 6.227, 21.081], [1.056, 10.438, 17.058], [9.375, 4.048, 13.488], [4.633, 3.017, 13.733], [9.729, 6.111, 17.105], [10.212, 10.293, 11.698], [6.317, 1.102, 17.03], [8.088, 5.804, 14.932], [2.438, 6.72, 16.928], [5.053, 7.615, 13.623], [10.032, 6.018, 14.951], [2.391, 0.258, 13.101], [3.823, 6.819, 14.941], [2.298, 7.621, 15.325], [3.418, 5.706, 13.416], [8.0, 1.357, 11.617]]}, "structure_after_r2SCAN": {"cell_angstrom": [10.5, 10.5, 28.0], "elements": "O O Si O Si O Si O O O O Si O Si O O Si O O O O O O Si O O O O Si O O O Si Si Si O O Si O O Si O Si O O Si Si O O Si O Si Si O Si Si O O O O O O O O O O O Si O O Si Si Hf O O Hf O Hf Hf O O O O O O Hf O Hf O O O O O Hf Hf O Hf Hf O O Hf Hf O O Hf Hf Hf O O Hf O Hf O O O O O O Hf Hf O O O Hf O Hf O O O O O O O O O O O O Hf O O O Hf Hf O Li O Li O O O Li Li Li O Al Li Al", "tags": "11100011000100101010111111001111011110100100110001010000101110011011010122222211221222221121222212211121121121211122221212121121112111112112112111111111111111", "positions_angstrom": [[7.615, 2.794, 10.583], [3.202, 5.631, 10.104], [0.678, 7.784, 12.667], [10.055, 2.446, 9.171], [4.059, 4.326, 6.221], [10.076, 6.903, 8.013], [2.533, 6.957, 10.703], [1.014, 2.771, 13.743], [9.13, 8.247, 6.134], [6.52, 6.773, 7.976], [8.006, 0.011, 6.066], [4.535, 9.276, 10.742], [5.602, 4.932, 6.155], [1.937, 6.441, 5.913], [1.144, 7.287, 9.937], [5.473, 0.71, 6.804], [6.122, 5.264, 11.975], [7.048, 4.171, 8.208], [7.541, 6.041, 11.818], [9.766, 10.467, 7.919], [0.32, 3.494, 11.428], [5.732, 8.375, 10.17], [4.246, 0.286, 10.207], [3.985, 1.707, 9.436], [5.421, 2.355, 9.145], [9.85, 7.16, 11.929], [3.003, 5.303, 5.375], [2.064, 6.485, 7.538], [10.179, 2.978, 12.818], [0.66, 7.425, 14.265], [1.168, 4.392, 9.054], [4.917, 6.142, 12.502], [3.913, 1.186, 6.648], [8.785, 6.472, 10.881], [6.531, 3.457, 9.598], [6.571, 0.788, 12.523], [0.953, 9.338, 12.424], [9.46, 9.825, 6.429], [5.784, 4.564, 10.542], [7.665, 1.368, 8.261], [1.809, 9.397, 6.171], [8.161, 7.567, 9.839], [6.841, 5.403, 7.153], [6.835, 9.361, 8.18], [8.848, 0.401, 10.39], [10.393, 3.873, 9.912], [6.793, 7.977, 9.035], [0.389, 10.054, 5.645], [3.007, 0.001, 5.938], [5.101, 0.386, 13.082], [3.948, 2.685, 5.929], [2.786, 4.366, 9.156], [1.074, 7.456, 8.374], [0.328, 6.162, 5.608], [9.141, 1.09, 8.935], [9.542, 6.713, 6.486], [1.435, 2.412, 16.261], [3.537, 4.511, 7.702], [4.724, 9.415, 12.351], [3.925, 1.451, 12.878], [9.369, 5.147, 10.095], [3.166, 1.264, 8.093], [1.465, 8.93, 7.734], [2.015, 6.825, 12.237], [3.277, 8.345, 10.456], [2.218, 7.992, 5.409], [9.358, 1.604, 12.631], [7.756, 4.368, 14.195], [8.254, 5.712, 6.373], [3.123, 2.978, 9.987], [6.946, 0.243, 7.31], [1.627, 3.506, 15.07], [9.391, 9.08, 22.046], [2.387, 2.583, 20.477], [7.636, 4.987, 22.473], [7.64, 1.173, 20.958], [9.385, 2.585, 20.474], [4.138, 1.173, 20.961], [3.984, 5.558, 16.457], [7.652, 1.331, 18.828], [2.387, 7.831, 20.461], [0.639, 10.225, 22.478], [7.711, 9.123, 18.702], [7.642, 10.229, 22.479], [9.389, 5.304, 20.658], [5.89, 9.082, 22.05], [5.888, 10.558, 20.669], [0.64, 6.418, 20.941], [2.024, 9.433, 15.769], [6.471, 4.125, 13.178], [4.136, 10.228, 22.484], [2.728, 0.73, 17.341], [9.394, 7.831, 20.458], [2.389, 3.836, 22.059], [5.888, 3.84, 22.054], [7.637, 2.543, 22.43], [2.301, 2.539, 18.247], [9.387, 3.837, 22.056], [9.39, 10.558, 20.662], [5.794, 6.616, 16.689], [4.467, 10.44, 16.525], [7.415, 5.333, 16.794], [4.14, 2.541, 22.434], [3.166, 4.118, 14.873], [5.899, 7.898, 18.269], [0.639, 1.172, 20.956], [9.351, 2.549, 18.366], [0.657, 6.722, 18.886], [0.639, 7.782, 22.417], [9.383, 7.911, 18.278], [0.639, 4.981, 22.474], [0.746, 5.369, 17.35], [0.374, 3.827, 18.47], [4.183, 2.045, 18.86], [5.889, 5.304, 20.653], [7.642, 7.789, 22.412], [5.884, 2.584, 20.474], [2.391, 5.301, 20.66], [2.471, 8.075, 18.454], [7.64, 6.422, 20.939], [4.129, 9.139, 18.14], [4.14, 4.985, 22.475], [7.565, 6.616, 18.695], [2.388, 9.08, 22.049], [0.633, 1.323, 18.78], [7.74, 10.432, 17.221], [0.634, 2.538, 22.431], [4.107, 6.667, 18.745], [0.784, 9.18, 18.348], [7.628, 3.591, 15.602], [5.891, 7.834, 20.46], [4.96, 10.394, 14.636], [2.679, 4.456, 17.577], [0.685, 4.796, 15.422], [9.394, 1.248, 16.829], [7.826, 3.853, 18.22], [4.142, 7.788, 22.412], [6.175, 9.232, 16.71], [5.994, 2.71, 18.284], [2.389, 10.556, 20.665], [9.366, 9.236, 16.726], [5.416, 4.212, 17.111], [4.139, 6.42, 20.94], [0.742, 10.615, 16.924], [9.177, 4.106, 13.423], [4.385, 3.117, 13.57], [9.414, 6.275, 16.969], [10.116, 10.393, 11.711], [5.942, 1.251, 16.917], [7.82, 5.884, 14.808], [2.14, 6.888, 16.807], [4.953, 7.691, 13.565], [9.768, 6.177, 14.778], [2.289, 0.316, 12.869], [3.625, 6.968, 14.865], [2.098, 7.781, 15.218], [3.309, 5.817, 13.364], [7.913, 1.397, 11.578]]}, "run_times": ["melt and quench of 2 cells with the learned potential PET-MAD, 64 runs (158 atoms): 1,994 to 8,509 s each on 4 vCPUs (AMD EPYC, Intel Xeon).", "r²SCAN relaxation, 126 runs (158 atoms): 89 to 1,089 s each on 16 vCPUs (AMD EPYC, Intel Xeon).", "HSE06 single point, 4 runs (158 atoms): 384 to 628 s each on 16 vCPUs (AMD EPYC, Intel Xeon)."]}